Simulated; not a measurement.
{"formula": "LaRh4O8", "space_group": "R-3m", "property": "relaxed structure and formation energy", "method": {"name": "r²SCAN", "program": "dft", "known_error": "On oxides and halides in our tests, it missed measured formation enthalpies by 0.07 eV per atom and volumes by 1% on average. Its competing phases and elements may have used any of our builds. Put on one zero, their energies agreed within 0.13 meV per atom in nine of ten, but about one magnetic run in fifty ended in another state."}, "notes": ["A learned potential took the relaxation's first steps, and DFT finished it. No distortion of lower symmetry was looked for, except any that an order of spins or orbitals brings, so the crystal may be unstable against one.", "The hull is built from a list of measured and predicted phases of these elements, in the same method. Most of those were relaxed by a learned potential and then loosely by DFT, which in a few left the potential's cell as it was.", "In our tests the cohesive energies of 22 transition metals missed by 0.4 eV per atom on average, and a compound carries its elements' errors in proportion.", "The states at the Fermi level are averaged over about 0.1 eV.", "A label such as Rh1 counts that element's sites, in the structure's order.", "The formation energy is relative to double hcp La, fcc Rh and O₂ molecules.", "Our list of phases has no other structure of this formula, so none was compared.", "Without a U, r²SCAN can turn an insulating oxide or halide with moments into a metal.", "r²SCAN can give a metal moments that are too large, or that the real one lacks, and can choose the wrong order."], "caution": "Some of these results are doubtful; see the notes after them.", "values": {"formation_energy_eV_per_atom": -1.423, "energy_above_hull_meV_per_atom": 60, "cohesive_energy_eV_per_atom": 5.15, "band_gap_eV": 0.0, "states_at_fermi_level_per_eV_per_atom": 0.12, "unenhanced_sommerfeld_coefficient_mJ_per_K2_per_mol_of_atoms": 0.29, "density_g_per_cm3": 6.32, "volume_Å3_per_atom": 13.72, "magnetic_order": "ferromagnetic", "kind_of_order_is_decided_in_this_method": false, "net_moment_μB_per_formula_unit": 1.0, "dimensions_of_bonding": 3, "is_polar": false, "nearest_neighbours_Å": {"Rh–O": 2.0, "La–O": 2.46}, "neighbours": {"La": "6 O at 2.46 Å [LaO₆ octahedron, angles 78 to 102°]", "Rh1": "6 O at 2.05 Å [RhO₆ octahedron, angles 83 to 97°]", "Rh2": "6 O (2 at 2.00 and 4 at 2.05 Å) [RhO₆ octahedron, angles 81 to 99°]", "O1": "3 Rh at 2.00 Å", "O2": "3 Rh at 2.05 Å and 1 La at 2.46 Å"}, "shortest_distances_of_other_pairs_Å": {"Rh–Rh": 3.08, "La–Rh": 3.25}, "lowest_mixture_of_other_formulas": [{"formula": "Rh2O3", "space_group": "Pbcn", "share_of_atoms": 0.385, "formation_energy_eV_per_atom": -0.894, "structure_is_from": "the Materials Project"}, {"formula": "LaRhO3", "space_group": "Pnma", "share_of_atoms": 0.385, "formation_energy_eV_per_atom": -2.389, "structure_is_from": "the Materials Project"}, {"formula": "RhO2", "space_group": "P4_2/mnm", "share_of_atoms": 0.231, "formation_energy_eV_per_atom": -0.956, "structure_is_from": "the Materials Project"}], "energy_above_that_mixture_meV_per_atom": 60}, "structure": {"cell": {"a": 6.156, "c": 16.311}, "sites": [["La", "3a", 0, 0, 0], ["Rh", "3b", 0, 0, 0.5], ["Rh", "9d", 0.5, 0, 0.5], ["O", "6c", 0, 0, 0.2228], ["O", "18h", 0.1664, 0.8336, 0.5626]], "relaxed_in": "r²SCAN", "before_relaxation": {"source": "a calculated one from the Alexandria database", "space_group": "R-3m", "cell": {"a": 6.259, "c": 16.204}, "sites": [["La", "3a", 0, 0, 0], ["Rh", "3b", 0, 0, 0.5], ["Rh", "9d", 0.5, 0, 0.5], ["O", "6c", 0, 0, 0.2233], ["O", "18h", 0.1664, 0.8336, 0.5633]]}}, "notes_on_the_results": {"notes": ["Through its 6 O, La shares edges with 6 Rh, and corners with 6 Rh. Through its 6 O, Rh1 shares edges with 6 Rh, and corners with 6 La. Through its 6 O, Rh2 shares edges with 2 La and 6 Rh.", "The relaxed crystal is itself among the listed phases, one from Alexandria.", "The magnetic order is undecided, since a rougher run with opposed spins, which are slight within the atomic spheres, ended near or below parallel spins and wasn't followed up.", "Any gap is under 0.05 eV. Its Fermi level lies about 0.3 eV below a gap of about 1.5 eV, with 1 hole between them for every 13 atoms."]}, "run_times": {"relaxation_and_ground_state": ["The learned potential PET-MAD, first guess at the structure, which DFT may not use (13 atoms): 11 s on 4 vCPUs (AMD EPYC).", "r²SCAN single point, 5 runs (13 atoms): from 8 s (196 k-points, light settings) to 20 s (8×8×8 k-mesh) on 4 vCPUs (AMD EPYC), summing to 63 s.", "r²SCAN single point, 5 runs (spin-polarised): from 7 s (26 atoms, 98 k-points, light settings) to 13 s (13 atoms, 196 k-points, light settings) on 16 vCPUs (AMD EPYC), summing to 49 s.", "r²SCAN relaxation, 2 runs (13 atoms, 5 steps): 12 s (8×8×8 k-mesh) and 14 s (6×6×6 k-mesh, spin-polarised) on 16 vCPUs (AMD EPYC).", "r²SCAN single point with band energies, 2 runs (13 atoms, 8×8×8 k-mesh, spin-polarised): 13 s (bands at 32 k-points) and 20 s (bands at 164 k-points) on 16 vCPUs (AMD EPYC).", "Together these used 34 vCPU-minutes."]}}